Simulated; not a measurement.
{"formula": "TaNi2Zn", "space_group": "Fm-3m", "property": "optical response and colour of a metal", "method": {"name": "r²SCAN", "program": "dft", "known_error": "In our tests on 21 metals, its reflectance near 633 nm missed the measured one by 4 percentage points in the median, but by 19 to 28 in copper, TiN and AuAl₂, and in an earlier test by 38 in VN."}, "notes": ["The spectrum is that of independent particles, without local fields or spin–orbit coupling. The free electrons' damping isn't calculated, but taken as 0.1 eV. The transitions between bands are smeared by 0.1 eV, and their lifetimes, which would smooth peaks and dips, are left out.", "A reflectance is a flat surface's at normal incidence, and the colour is that of its mirror reflection in daylight. They and ε are means over polarisations. The film is free-standing and has that mean ε, and the sunlight is AM1.5G. The sphere is far smaller than the wavelength, and a value for a range is a mean over photon energy. The dip is the lowest clear local minimum from 390 to 750 nm, and its place is only rough.", "The lowest plasmon is taken as the first energy at which ε₁ rises through zero with an ε₂ under 2, or under 5 if that zero is sharp. The strongest peak of energy loss can lie far higher. Over 8 eV ε₁ often grazes zero, so the plasmon can be many eV wide, and another zero could have counted. Its energy hasn't been tested against measurement."], "structure": {"cell": {"a": 5.899}, "sites": [["Ta", "4a", 0, 0, 0], ["Ni", "8c", 0.25, 0.25, 0.25], ["Zn", "4b", 0.5, 0.5, 0.5]], "relaxed_in": "r²SCAN", "starting_structure": "a calculated one from the Open Quantum Materials Database"}, "values": {"unscreened_plasma_energy_of_free_electrons_eV": 4.34, "lowest_plasmon_eV": 16.02, "interband_onset_eV": null, "reflectance_percent": {"450 nm": 49, "550 nm": 51, "633 nm": 47, "650 nm": 45}, "permittivity_at_633_nm": {"ε1": 16, "ε2": 18}, "dip_in_reflectance": {"wavelength_nm": 740, "reflectance_percent": 37}, "interband_ε2": {"0.5 eV": 58, "0.75 eV": 51, "1 eV": 25, "1.25 eV": 14, "1.5 eV": 12, "2 eV": 20, "3 eV": 17, "5 eV": 11}, "colour_CIELAB": {"L*": 76, "a*": -3, "b*": 2, "C*": 4}, "sunlight_absorbed_by_an_opaque_piece_percent": 46, "daylight_through_a_10_nm_film_percent": 20, "absorption_of_a_small_sphere_in_water_um2_per_um3": {"400 to 700 nm": 11, "700 to 1350 nm": 7.8}, "mean_interband_ε2_from_800_to_2500_nm": 31}, "ground_state": {"method": "r²SCAN", "program": "dft", "energy_above_hull_meV_per_atom": 24, "magnetic_order": "none"}, "notes_on_the_results": {"notes": ["The mean ε₁ first rises through zero at 1.42 eV, but with an ε₂ of 13 that is too damped to count as a plasmon. The lowest zero that is sharp, or has little loss, is the plasmon at 16.02 eV.", "Up to 8 eV, the mean ε₂ of the transitions between bands has local peaks of 22 at 2.2 eV, 25 at 3.9 eV and 6.1 at 7.1 eV. It is already over 1 at 0.3 eV, the lowest energy that is looked at, so no onset is given. A clear window, in which it stays under 1 just above the plasmon, is looked for only where the plasmon lies under 5 eV.", "Between 0.5 and 5 eV, a small sphere of it in water absorbs with its most prominent peak at 4.71 eV, where its cross-section for each volume is 53 μm² per μm³ and ε is −3.5 + 9.5i. The sphere's plasmon needs ε₁ near −3.5 and a small ε₂."]}, "run_times": {"this_property": ["r²SCAN single point with independent-particle optics (4 atoms, 11×11×11 k-mesh, 64 bands, k·p interpolation between the k-points): 22 s on 4 vCPUs (AMD EPYC)."]}}